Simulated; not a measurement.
{"formula": "Cs2GaH5", "space_group": "I4mm", "property": "spin–orbit splittings at the band edges", "method": {"name": "r²SCAN with spin–orbit coupling", "program": "dft", "known_error": "In our tests on 11 semiconductors with no atom heavier than tellurium, r²SCAN's split-off energies were typically 5% under the measured ones (in Carrier and Wei, arXiv:cond-mat/0403409), while its gaps are usually too narrow, and its spin splittings have had only one test against measurement (Sakano et al., arXiv:1205.3005)."}, "notes": ["The bands, and so the gap, were made self-consistent with spin–orbit coupling, with no atom moved.", "Coordinates of k are in the reciprocal axes of the conventional cell.", "The remaining notes are on the crystal's structure and ground state.", "The gap in r²SCAN is typically 20 to 30% too narrow, by our tests."], "structure": {"cell": {"a": 6.433, "c": 8.155}, "sites": [["Cs", "4b", 0, 0.5, 0], ["Ga", "2a", 0, 0, 0.2176], ["H", "2a", 0, 0, 0.0203], ["H", "8c", 0.185, 0.185, 0.263]], "relaxed_in": "r²SCAN", "starting_structure": "a calculated one from the Alexandria database"}, "values": {"r²SCAN_gap_without_the_coupling_eV": 2.13, "r²SCAN_gap_with_the_coupling_eV": 2.13, "valence_top_at": "zone-boundary point k = (0, 0, 1)", "conduction_bottom_at": "zone-boundary point k = (0, 0, 1)", "valence_spin_splitting_meV": 0, "valence_spin_splitting_coefficient_α_eV_Å": "under 0.05", "conduction_spin_splitting_meV": 0, "conduction_spin_splitting_coefficient_α_eV_Å": 0.1}, "ground_state": {"method": "r²SCAN", "program": "dft", "energy_above_hull_meV_per_atom": 51, "magnetic_order": "none"}, "notes_on_the_results": {"notes": ["Without the coupling, neither edge is a threefold level that lies clear of the other bands, so no split-off energy is given.", "Spins at the valence edge: the band's two branches lie within 1 meV of each other. Near the zone-boundary point k = (0, 0, 1) they have no splitting that is linear in k, or one with a coefficient under 0.05 eV Å.", "Spins at the conduction edge: the band's two branches lie within 1 meV of each other. Near the zone-boundary point k = (0, 0, 1) they part by 2αk, with a linear coefficient α of 0.10 eV Å across [0 0 1] and next to nothing along it. The spins circle round the point at right angles to k, in Rashba's pattern. Their component along any one axis makes up at most 50% of their squared length, with each direction of k weighted by its splitting squared. Rashba's pattern makes up 100% of the spins' squared length, with the same weights."]}, "run_times": {"this_property": ["r²SCAN+SOC single point with band energies (8 atoms, 75 k-points, with a search for the band edges over many further k-points): 15 s on 16 vCPUs (Intel Xeon)."]}}